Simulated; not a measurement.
{"formula": "Sr8Bi5Te", "space_group": "I-4", "property": "orbital make-up of the electronic states", "method": {"name": "r²SCAN+rVV10, with Löwdin's projections of the states", "program": "our DFT code", "known_error": "In our tests on 61 crystals, our DFT code and VASP agreed within 0.05 eV on a centre and 1 point on a share nine times in ten, but another choice of orbitals often changes a share by 10 to 60% of itself, and typically moves a centre by 0.1 eV, or by 0.3 for an early metal's d and 0.7 for a metal's p."}, "notes": ["Our DFT code projects the states on free atoms' orbitals, made orthogonal by Löwdin's method, and our own script averages over energy, so counts and shares are approximate.", "A shell's centre is the mean energy of the middle 80% of its filled states, over all its element's atoms, and its marks are the means around their 10% and 90% points. Its count includes its share of the bonds, so a formally empty shell has one too.", "Energies are from the Fermi level, and states are counted down to −17 eV. A shell may have gaps between its marks, so its centre is a mean and needn't be a level. Weight in a distant band can pull a mark far out, and the centre too.", "Densities of states are of both spins, and are converged to about 5%, except beside narrow peaks and in dips. Those at the Fermi level are averaged over about 0.1 eV, so beside a steep edge they take in its tail.", "The rest of the states lies in shells that aren't named, such as most elements' outer s, or in no orbital, as between the atoms. Most metals' empty p shells aren't projected on, so their neighbours' counts and shares take in part of that weight.", "The empty d shell of Sr is projected on for the shares, and not for the counts.", "The d shell of Sr is wide enough to take in part of the neighbours' states, so its weight at the Fermi level can be too high.", "These states are calculated without spin–orbit coupling, which would split Bi 6p and Te 5p."], "caution": "The crystal's structure or ground state is in some doubt; see the notes after the results.", "values": {"filled_shells": {"Bi 6s": {"electrons_per_atom": 1.8, "centre_eV": -9.65, "lower_mark_eV": -9.8, "upper_mark_eV": -9.4}, "Bi 6p": {"electrons_per_atom": 4.8, "centre_eV": -1.02, "lower_mark_eV": -2.1, "upper_mark_eV": -0.2}, "Te 5s": {"electrons_per_atom": 1.9, "centre_eV": -10.89, "lower_mark_eV": -10.9, "upper_mark_eV": -10.7}, "Te 5p": {"electrons_per_atom": 5.3, "centre_eV": -2.58, "lower_mark_eV": -3.0, "upper_mark_eV": -1.2}}, "states_at_the_fermi_level_per_eV_per_atom": 0.51, "mean_states_per_eV_per_atom_in_ranges_from_the_fermi_level": {"−1.5 to 0 eV": 1.01, "−0.3 to 0 eV": 0.76, "0 to 0.3 eV": 0.23, "0 to 1.5 eV": 0.048}, "shares_at_the_fermi_level_percent": {"Bi 6p": 70, "Sr 4d": 25, "Te 5p": 1, "the rest": 3}, "states_at_the_fermi_level_per_eV_per_atom_of_its_element": {"Sr 4d": 0.22, "Bi 6s": 0.004, "Bi 6p": 1.01, "Te 5s": 0.004, "Te 5p": 0.099}}, "structure": {"cell": {"a": 10.071, "c": 10.089}, "sites": [["Sr", "8g", 0.0711, 0.1774, 0.3016], ["Sr", "8g", 0.0743, 0.322, 0.944], ["Bi", "2a", 0, 0, 0], ["Bi", "8g", 0.1271, 0.2509, 0.6225], ["Te", "2c", 0, 0.5, 0.25]], "relaxed_in": "r²SCAN+rVV10", "starting_structure": "a calculated one from the Alexandria database"}, "ground_state": {"method": "r²SCAN+rVV10", "program": "our DFT code", "energy_above_hull_meV_per_atom": 11, "magnetic_order": "none"}, "notes_on_the_results": {"notes": ["Within 1.5 eV of the Fermi level the density of states, per eV and atom and averaged over about 0.1 eV, is highest (1.25) at −0.75 eV. It stays above half of that from −2.03 to −0.03 eV, which reaches beyond those 1.5 eV. Within 1.5 eV of the Fermi level it is lowest (0.000) at +1.15 eV.", "The remaining notes are on the crystal's structure and ground state.", "The ground state's Fermi level lies about 0.4 eV below a gap of about 1.4 eV, with 1 hole between them for every 14 atoms.", "Spin–orbit coupling takes the ground state's density of states at the Fermi level from 0.51 to 0.32 per eV per atom. So large a change may come from a sharp peak, and is then unreliable."]}, "run_times": {"this_property": ["Our DFT code, r²SCAN+rVV10 single point with density of states, 2 runs (14 atoms, 5×5×5 k-mesh, 9×9×9 k-mesh for the density of states): 99 s to 1.8 min each on 16 vCPUs (AMD EPYC).", "Of these, the runs added for the analysis of the shells (methods run: r²SCAN+rVV10) used 26 vCPU-minutes.", "Of these, the runs added for the analysis of the Fermi level (methods run: r²SCAN+rVV10) used 29 vCPU-minutes.", "A calculation may also rest on runs that weren't added for it."]}}